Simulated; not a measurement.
{"formula": "AgGa(IO3)4", "space_group": "P-1", "property": "electric field gradients and quadrupole couplings", "method": {"name": "r²SCAN+rVV10", "program": "dft", "known_error": "In our tests on 74 crystals, 83 quadrupole couplings of various elements lay typically 10% from the measured ones, and within 25% four times in five, though small ones can be far off."}, "notes": ["The gradients are for atoms at rest. Vzz is the tensor's principal value of largest size. A coupling is the size of eQVzz/h, for the isotope's tabulated quadrupole moment Q (Stone, IAEA, INDC(NDS)-0833, 2021). A site's number counts its element's sites in the structure's order.", "Spin–orbit coupling is left out, which can move the gradients at and beside I. In our tests it moved some heavy elements' by next to nothing, and Bi's in Bi₂Se₃ by over half.", "The remaining notes are on the crystal's structure and ground state.", "r²SCAN+rVV10 puts Cu's and Ag's filled d levels too high, so such a compound's gap is typically 0.8 to 1.5 eV too narrow, and can close.", "With spin–orbit coupling a gap in r²SCAN+rVV10 is usually too narrow, so it needn't be nearer the real one than the gap without."], "caution": "Some of these results are doubtful; see the notes after them.", "values": {"sites": {"Ag": {"Vzz_1e21_V_per_m2": 4.99, "asymmetry": 0.81}, "Ga": {"Vzz_1e21_V_per_m2": -2.72, "asymmetry": 0.54, "isotope": "69Ga", "quadrupole_coupling_size_MHz": 11.2, "highest_NQR_line_MHz": 5.89}, "I1": {"Vzz_1e21_V_per_m2": -52.1, "asymmetry": 0.13, "Vzz_axis": "at 52° to its shortest bond (to O)", "isotope": "127I", "quadrupole_coupling_size_MHz": 867, "highest_NQR_line_MHz": 259}, "I2": {"Vzz_1e21_V_per_m2": -52.8, "asymmetry": 0.21, "Vzz_axis": "at 48° to its shortest bond (to O)", "isotope": "127I", "quadrupole_coupling_size_MHz": 879, "highest_NQR_line_MHz": 261}, "I3": {"Vzz_1e21_V_per_m2": -56.3, "asymmetry": 0.2, "Vzz_axis": "at 54° to its shortest bond (to O)", "isotope": "127I", "quadrupole_coupling_size_MHz": 937, "highest_NQR_line_MHz": 279}, "I4": {"Vzz_1e21_V_per_m2": -56.5, "asymmetry": 0.18, "Vzz_axis": "at 53° to its shortest bond (to O)", "isotope": "127I", "quadrupole_coupling_size_MHz": 941, "highest_NQR_line_MHz": 280}, "O1": {"Vzz_1e21_V_per_m2": 14.4, "asymmetry": 0.37, "isotope": "17O", "quadrupole_coupling_size_MHz": 8.93, "highest_NQR_line_MHz": 2.61}, "O2": {"Vzz_1e21_V_per_m2": 15.3, "asymmetry": 0.16, "isotope": "17O", "quadrupole_coupling_size_MHz": 9.44, "highest_NQR_line_MHz": 2.82}, "O3": {"Vzz_1e21_V_per_m2": 13.0, "asymmetry": 0.29, "isotope": "17O", "quadrupole_coupling_size_MHz": 8.04, "highest_NQR_line_MHz": 2.37}, "O4": {"Vzz_1e21_V_per_m2": 14.0, "asymmetry": 0.6, "isotope": "17O", "quadrupole_coupling_size_MHz": 8.67, "highest_NQR_line_MHz": 2.45}, "O5": {"Vzz_1e21_V_per_m2": 13.9, "asymmetry": 0.31, "isotope": "17O", "quadrupole_coupling_size_MHz": 8.57, "highest_NQR_line_MHz": 2.52}, "O6": {"Vzz_1e21_V_per_m2": 15.6, "asymmetry": 0.2, "isotope": "17O", "quadrupole_coupling_size_MHz": 9.66, "highest_NQR_line_MHz": 2.88}, "O7": {"Vzz_1e21_V_per_m2": 14.2, "asymmetry": 0.23, "isotope": "17O", "quadrupole_coupling_size_MHz": 8.81, "highest_NQR_line_MHz": 2.62}, "O8": {"Vzz_1e21_V_per_m2": 13.4, "asymmetry": 0.54, "isotope": "17O", "quadrupole_coupling_size_MHz": 8.27, "highest_NQR_line_MHz": 2.36}, "O9": {"Vzz_1e21_V_per_m2": 14.0, "asymmetry": 0.28, "isotope": "17O", "quadrupole_coupling_size_MHz": 8.64, "highest_NQR_line_MHz": 2.55}, "O10": {"Vzz_1e21_V_per_m2": 14.7, "asymmetry": 0.37, "isotope": "17O", "quadrupole_coupling_size_MHz": 9.11, "highest_NQR_line_MHz": 2.66}, "O11": {"Vzz_1e21_V_per_m2": 14.3, "asymmetry": 0.42, "isotope": "17O", "quadrupole_coupling_size_MHz": 8.87, "highest_NQR_line_MHz": 2.58}, "O12": {"Vzz_1e21_V_per_m2": 15.0, "asymmetry": 0.26, "isotope": "17O", "quadrupole_coupling_size_MHz": 9.29, "highest_NQR_line_MHz": 2.75}}}, "structure": {"cell": {"a": 7.045, "b": 7.531, "c": 9.973, "alpha": 87.41, "beta": 78.02, "gamma": 79.03}, "sites": [["Ag", "2i", 0.1013, 0.3585, 0.0753], ["Ga", "2i", 0.4218, 0.4919, 0.7771], ["I", "2i", 0.1595, 0.1854, 0.7433], ["I", "2i", 0.2391, 0.7269, 0.4888], ["I", "2i", 0.2916, 0.2241, 0.3527], ["I", "2i", 0.3478, 0.8376, 0.0115], ["O", "2i", 0.0643, 0.2109, 0.2986], ["O", "2i", 0.0954, 0.783, 0.2708], ["O", "2i", 0.1182, 0.1079, 0.9217], ["O", "2i", 0.1633, 0.4208, 0.79], ["O", "2i", 0.1859, 0.3466, 0.5123], ["O", "2i", 0.218, 0.966, 0.5121], ["O", "2i", 0.2651, 0.6843, 0.9069], ["O", "2i", 0.3304, 0.4252, 0.2417], ["O", "2i", 0.3831, 0.6631, 0.6238], ["O", "2i", 0.4559, 0.3306, 0.9345], ["O", "2i", 0.4588, 0.7121, 0.3485], ["O", "2i", 0.4796, 0.0708, 0.1249]], "relaxed_in": "r²SCAN+rVV10", "starting_structure": "a measured one from the Crystallography Open Database"}, "ground_state": {"method": "r²SCAN+rVV10", "program": "dft", "energy_above_hull_meV_per_atom": 0, "magnetic_order": "none"}, "notes_on_the_results": {"notes": ["By Löwdin's projections, I2's p orbital along the axis of Vzz holds 1.10 electrons, and the two across it 0.84 each on average; I3's p orbital along the axis of Vzz holds 1.15 electrons, and the two across it 0.84 each on average; I4's p orbital along the axis of Vzz holds 1.14 electrons, and the two across it 0.83 each on average. These counts move charge from anions to cations, so they compare only between sites with like neighbours, and to about 0.03 electron. In our tests such counts followed large changes of a gradient, but not always those of about 10%.", "Where the asymmetry is near 1, Vzz's sign and axis say little.", "The remaining notes are on the crystal's structure and ground state.", "The ground state's band edges weren't searched for again with spin–orbit coupling, so its gap with that may be too wide."]}, "run_times": {"this_property": ["r²SCAN+rVV10 single point with electric field gradients (36 atoms, 80 k-points): 38 s on 16 vCPUs (AMD EPYC).", "r²SCAN+rVV10 single point (36 atoms, 80 k-points): 59 s on 16 vCPUs (AMD EPYC).", "Together these used 26 vCPU-minutes."]}}